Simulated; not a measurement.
{"subject": "GaAlAs₂ with Si on 1.56% of the As sites (3.4×10²⁰ cm⁻³)", "series": ["Dopants on 1.56% of the As sites of GaAlAs₂ (3.4×10²⁰ cm⁻³)", "Si on As in GaAlAs₂"], "host": {"name": "GaAlAs₂", "space_group": "P-4m2", "conventional_vectors_ang": {"a": [0.0, -4.014, 0.0], "b": [4.014, 0.0, 0.0], "c": [0.0, 0.0, 5.669]}, "about": "Its lattice was relaxed beforehand in our DFT code, with r²SCAN. It's an ordered model of an alloy whose real crystals are usually disordered.", "conduction_edge_at": "R", "valence_edge_at": "Γ"}, "cell": {"about": "One neutral dopant in a periodic cell with the undoped lattice, so the dopants form an ordered array, all of them substitutional, with no pairs, clusters or compensating defects. It doesn't show whether so much can be dissolved, or how much of it would be active in a real sample. In particular, one neutral dopant can't form a negative DX centre by taking another's electron.", "formula": "Ga32Al32As63Si", "nearest_dopants_apart_ang": 16.0, "vectors_ang": [[8.028, 8.028, 11.338], [8.028, -8.028, -11.338], [-8.028, 8.028, -11.338]]}, "structure": {"method": "r²SCAN in VASP 6.6.1 (our patched build), on a k-mesh of 3×3×3, through Γ, with our own optimiser. PBEsol first relaxed 6 starts with no symmetry in a cell of 64 atoms: the dopant on its site, with its neighbours moved out or in, with a bond broken in either of two ways, and shaken. r²SCAN then relaxed the lowest few there, each with the symmetry that it nearly had, and the best once more with no symmetry and a bond stretched. The lowest, and up to three others that might be lower at this concentration, were then relaxed in this cell. A form with less symmetry is taken only if it's lower by about 0.03 eV. In r²SCAN, a dopant whose valence differs from the replaced atom's began with a moment, and unless one is given lost it, or was lower without it. A hybrid's own relaxation, which wasn't run, might trap a carrier that this leaves free.", "site": "As site, beside 2 Al and 2 Ga", "point_group": "mm2", "keeps_the_site's_symmetry": true, "dopant's_move_ang": 0.0, "bonds_ang": ["Ga 2.379", "Ga 2.379", "Al 2.419", "Al 2.419"], "the_replaced_atom's_bonds_ang": ["Al 2.454", "Al 2.454", "Ga 2.460", "Ga 2.460"], "atoms_near_the_dopant_ang": ["Si 0.000 0.000 0.000", "Ga 0.000 -1.938 -1.380", "Ga 0.000 1.938 -1.380", "Al 1.980 0.000 1.390", "Al -1.979 0.000 1.390", "As 2.015 -2.006 2.820", "As -2.015 2.006 2.820", "As 2.015 2.006 2.820", "As -2.015 -2.006 2.820", "As 0.000 4.007 -0.018", "As 0.000 -4.007 -0.018", "As 4.019 0.000 0.000", "As -4.019 0.000 0.000", "As -1.994 2.012 -2.852", "As 1.994 -2.012 -2.852", "As 1.994 2.012 -2.852", "As -1.994 -2.012 -2.852"]}, "lattice_strain": {"method": "r²SCAN in VASP 6.6.1 (our patched build): the doped cell's stress, less the undoped cell's and corrected for the plane waves' cutoff and the forces left on its atoms, over the host's stiffness. This is the strain that would free the cell, to first order, averaged over the dopant's orientations. It includes the free carriers' own effect. The bands below are at the undoped lattice, and the gap's further change is the undoped host's under this strain, in r²SCAN.", "known_error": "Against measured lattices, for 17 dopants in Si, Ge, diamond, GaAs, GaSb and two oxides, the median error in the strain over the dopants' density was 0.25 Å³, or 9%, with every sign right, which passed our check. In those oxides, Nb's in SrTiO₃ was 1% too large, and Sn's in In₂O₃ 37% too small. It has no layered host.", "mean_linear_strain_percent": 0.006, "by_axis_percent": {"across c": -0.007, "along c": 0.031}, "linear_strain_over_the_dopants'_density_ang3": 0.17, "gap's_further_change_eV": -0.001}, "bands": {"method": "Each method is a self-consistent run in VASP 6.6.1 (our patched build) on the structure above, with a Gaussian smearing of 0.08 eV and no spin–orbit coupling. Our own script unfolds its orbitals by projecting them on the host's Bloch states. A doped cell's band edge is where most of the weight of the host's edge state has gone, so the dopant's own states may lie in the gap beyond it. Where the dopant splits degenerate states, an edge or valley is the mean of those that fold onto one k-point of the cell. Changes are from the same cell with no dopant, and an edge's own shift is against the mean potential at the cores of the host's atoms beyond the dopant's neighbours. A share on an atom is that of the weight within all the atoms' spheres. Carriers count as free where over half of their orbital (or 35%, if that gives a whole number of them) lies on the host's few states nearest the edge, or nearly all on its nearest dozen, and the edge itself holds some. Two filled orbitals that share one such state evenly count as one. The plane waves reach 430 eV, with the PAW files Al_GW, As_GW, Ga_d_GW and Si_GW. The undoped host's Fermi surface for that many carriers comes from fine k-meshes of its primitive cell, in the same method, at 0 K, and gives the rigid bands' values. The unfolded band's shift and slope at 4 pairs of k-points then give the values with the dopant, and those with the same carriers in a uniform background in its place. Those points lie away from the array's Bragg planes, on HSE06's surface for the nearest of 0.5, 1, 2 or 3 carriers in the cell. An ordered array also slows an orbital just by mixing in the host's states that it folds nearby, as a random alloy wouldn't. So the slope is divided by that which the same mixture of up to 14 of the nearest would have in the rigid bands. The Fermi level and the edges keep the array's repulsion between those states, except among nearly level ones, whose mean is taken. The optical mass is ne²/ε₀ωp², with ωp unscreened, so a measured plasma edge lies lower by about √ε∞. It has no enhancement by phonons. None of these functionals has the carriers' dynamical screening, which narrows a real doped crystal's gap, and only the hybrid has part of their exchange. The absorption edge is the lowest vertical transition that the carriers don't block, whether or not it's allowed, with no excitons or band tails. The band that holds no carriers is taken to shift as its edge does. The array folds host states near the valence edge onto each other, and the dopant's self-consistent potential mixes them. The scattering potential is the root-mean-square matrix element between those that first become nearly level, about 0.17 eV from the edge and 0.48 Å⁻¹ apart, times the cell's volume. Where a second band is nearly level at the same wavevector, the mean includes the element with it too, which may be zero by symmetry. In the Born approximation the rate of scattering between them goes as its square. It isn't a mobility, and says nothing of scattering between other states. It's left out where the dopant mixes them strongly with further levels.", "known_error": "The masses missed our check against measured plasma energies: for 10 pairs of host and dopant, HSE06's median error was 32%, and the meta-GGAs' 19 to 34%. In HSE06, Mo in In₂O₃ got no mass, and counts as a miss. P in Ge was within 1%, Sn in In₂O₃ about 10% too light, C in GaAs 45% too heavy, and Nb in SrTiO₃ 65% too light. Two labs' masses for Al in ZnO themselves differ by a factor of 1.8. The rise of the absorption edge, or of the Fermi level over the valence edge, missed our check: for 10 donors in oxides and GaN, HSE06's was always above the measured one, by a median of 0.24 eV, or 82%, and the meta-GGAs' by 0.23 to 0.29 eV. It had the right order in 39 of the 41 pairs of one lab's samples that differ by over 0.05 eV. The gap's narrowing by carriers missed our check: for Si in β-Ga₂O₃ and Zn in GaAs, HSE06 gave only about 12% of that inferred from measurements, and the meta-GGAs about 5%. In our tests on F in ZnO and Al in Si, a cutoff of 620 eV with finer grids moved the meta-GGAs' change of gap, Fermi level and mass by at most 1%. For Al in 54 atoms of Si, a finer k-mesh moved HSE06's by 3%, 1% and under 1%. The array's shape matters. For 147 dopants in two shapes of cell, scaled to one concentration, r²SCAN's change of gap differed by a median of 0.012 eV (28% of it), and for one in ten by over 0.04 eV, or more than its own size. Between two shapes of cell, for 120 donors and acceptors in r²SCAN, the dopant's effect on the Fermi level differed by a median of 0.006 eV (2% of its depth), and for one in ten by over 0.04 eV (9%). Its effect on the mass differed by under 4% of the mass for nine in ten.", "r²SCAN, a meta-GGA": {"k_mesh": "3×3×3, through Γ", "spin": "It was run without spin.", "outcome": "Each dopant gives 1 free hole to the host's valence band, or 3.4×10²⁰ cm⁻³.", "undoped_gap_eV": 1.448, "gap_change_eV": -0.056, "conduction_edge": {"shift_eV": 0.028, "weight_kept_percent": 99, "on_the_dopant_percent": 0.2}, "valence_edge": {"shift_eV": 0.084, "weight_kept_percent": 89, "on_the_dopant_percent": 4.8, "split_between": [{"shift_eV": -0.323, "weight_percent": 10}, {"shift_eV": 0.084, "weight_percent": 89}]}, "next_valleys": [{"band": "conduction", "at": "Γ", "from_the_edge_when_undoped_eV": 0.074, "change_eV": 0.007}, {"band": "conduction", "at": "0.94 of the way from Γ to M", "from_the_edge_when_undoped_eV": 0.304, "change_eV": -0.008}], "free_holes": {"with_the_dopant": {"fermi_level_below_the_valence_edge_eV": 0.117, "fermi_level_below_the_conduction_edge_eV": 1.51, "optical_mass_in_electron_masses": 0.488, "unscreened_plasma_energy_eV": 0.984}, "undoped_in_a_uniform_background": {"gap_change_eV": 0.007, "fermi_level_below_the_valence_edge_eV": 0.121, "absorption_edge's_rise_eV": 0.165, "optical_mass_in_electron_masses": 0.461, "unscreened_plasma_energy_eV": 1.01}, "undoped_with_rigid_bands": {"fermi_level_below_the_valence_edge_eV": 0.122, "absorption_edge's_rise_eV": 0.161, "optical_mass_in_electron_masses": 0.46, "optical_mass_by_axis": {"across c": 0.461, "along c": 0.458}, "unscreened_plasma_energy_eV": 1.01, "states_at_the_fermi_level_per_eV_cm3": 4.7e+21}, "rigid_bands'_change_with_spin_orbit_coupling": {"fermi_level's_depth_eV": 0.074, "optical_mass_percent": 24}}, "band_at_the_fermi_surface": {"slope_over_the_undoped_band's": 0.94, "at_each_pair_of_k_points": [0.95, 0.93, 0.95, 0.95], "with_only_the_seven_nearest_put_down_to_the_array": 0.94, "with_the_array's_own_slowing": 0.86, "weight_kept_percent": 84, "on_the_dopant_percent": 5.3, "mostly_in_its_shell": "p", "on_the_replaced_atom_when_undoped_percent": 1.2}, "scattering_potential_for_holes_eV_ang3": 51.0, "notes": ["It's given no absorption edge with the dopant, since the conduction band wasn't followed at that transition's k-point."]}, "TASK, a meta-GGA made for band gaps": {"k_mesh": "3×3×3, through Γ", "spin": "It was run without spin.", "outcome": "Each dopant gives 1 free hole to the host's valence band, or 3.4×10²⁰ cm⁻³.", "undoped_gap_eV": 1.992, "gap_change_eV": -0.063, "conduction_edge": {"shift_eV": 0.036, "weight_kept_percent": 99, "on_the_dopant_percent": 0.2}, "valence_edge": {"shift_eV": 0.1, "weight_kept_percent": 88, "on_the_dopant_percent": 5.2, "split_between": [{"shift_eV": -0.324, "weight_percent": 11}, {"shift_eV": 0.1, "weight_percent": 88}]}, "next_valleys": [{"band": "conduction", "at": "Γ", "from_the_edge_when_undoped_eV": 0.161, "change_eV": 0.004}, {"band": "conduction", "at": "0.94 of the way from Γ to M", "from_the_edge_when_undoped_eV": 0.354, "change_eV": -0.013}], "free_holes": {"with_the_dopant": {"fermi_level_below_the_valence_edge_eV": 0.12, "fermi_level_below_the_conduction_edge_eV": 2.048, "optical_mass_in_electron_masses": 0.489, "unscreened_plasma_energy_eV": 0.982}, "undoped_in_a_uniform_background": {"gap_change_eV": 0.007, "fermi_level_below_the_valence_edge_eV": 0.126, "optical_mass_in_electron_masses": 0.458, "unscreened_plasma_energy_eV": 1.02}, "undoped_with_rigid_bands": {"fermi_level_below_the_valence_edge_eV": 0.126, "optical_mass_in_electron_masses": 0.457, "optical_mass_by_axis": {"across c": 0.459, "along c": 0.453}, "unscreened_plasma_energy_eV": 1.02, "states_at_the_fermi_level_per_eV_cm3": 4.5e+21}}, "band_at_the_fermi_surface": {"slope_over_the_undoped_band's": 0.93, "at_each_pair_of_k_points": [0.94, 0.92, 0.94, 0.94], "with_only_the_seven_nearest_put_down_to_the_array": 0.93, "with_the_array's_own_slowing": 0.84, "weight_kept_percent": 82, "on_the_dopant_percent": 5.9, "mostly_in_its_shell": "p", "on_the_replaced_atom_when_undoped_percent": 1.2}}, "LAK, a meta-GGA made for gaps and bonding": {"k_mesh": "3×3×3, through Γ", "spin": "It was run without spin.", "outcome": "Each dopant gives 1 free hole to the host's valence band, or 3.4×10²⁰ cm⁻³.", "undoped_gap_eV": 1.812, "gap_change_eV": -0.06, "conduction_edge": {"shift_eV": 0.028, "weight_kept_percent": 99, "on_the_dopant_percent": 0.2}, "valence_edge": {"shift_eV": 0.089, "weight_kept_percent": 89, "on_the_dopant_percent": 5.0, "split_between": [{"shift_eV": -0.318, "weight_percent": 11}, {"shift_eV": 0.089, "weight_percent": 88}]}, "next_valleys": [{"band": "conduction", "at": "Γ", "from_the_edge_when_undoped_eV": 0.144, "change_eV": 0.004}, {"band": "conduction", "at": "0.94 of the way from Γ to M", "from_the_edge_when_undoped_eV": 0.248, "change_eV": -0.007}], "free_holes": {"with_the_dopant": {"fermi_level_below_the_valence_edge_eV": 0.115, "fermi_level_below_the_conduction_edge_eV": 1.866, "optical_mass_in_electron_masses": 0.509, "unscreened_plasma_energy_eV": 0.962}, "undoped_in_a_uniform_background": {"gap_change_eV": 0.004, "fermi_level_below_the_valence_edge_eV": 0.12, "absorption_edge's_rise_eV": 0.139, "optical_mass_in_electron_masses": 0.477, "unscreened_plasma_energy_eV": 0.995}, "undoped_with_rigid_bands": {"fermi_level_below_the_valence_edge_eV": 0.12, "absorption_edge's_rise_eV": 0.136, "optical_mass_in_electron_masses": 0.476, "optical_mass_by_axis": {"across c": 0.476, "along c": 0.475}, "unscreened_plasma_energy_eV": 0.996, "states_at_the_fermi_level_per_eV_cm3": 4.6e+21}}, "band_at_the_fermi_surface": {"slope_over_the_undoped_band's": 0.93, "at_each_pair_of_k_points": [0.94, 0.92, 0.94, 0.94], "with_only_the_seven_nearest_put_down_to_the_array": 0.93, "with_the_array's_own_slowing": 0.84, "weight_kept_percent": 82, "on_the_dopant_percent": 5.7, "mostly_in_its_shell": "p", "on_the_replaced_atom_when_undoped_percent": 1.2}, "notes": ["It's given no absorption edge with the dopant, since the conduction band wasn't followed at that transition's k-point."]}, "no_result": {"HSE06": "It wasn't run in this cell."}, "agreement": "The methods agree on the number of free carriers. At the undoped lattice the gap narrows in r²SCAN, TASK and LAK. Against the rigid bands', the optical mass changes by no more than 8% in r²SCAN, TASK and LAK."}, "run_times": ["PBEsol relaxation of a doped cell in VASP, 6 runs (64 atoms): 216 to 520 s each on 8 vCPUs (AMD EPYC).", "r²SCAN relaxation of a doped cell in VASP, 3 runs (64 to 128 atoms): 2,069 to 6,449 s each on 32 vCPUs (AMD EPYC, Intel Xeon).", "r²SCAN bands of the doped cell in VASP (128 atoms): 3,879 s on 32 vCPUs (AMD EPYC).", "r²SCAN bands of the undoped cell in VASP (128 atoms): 3,689 s on 32 vCPUs (AMD EPYC).", "r²SCAN bands of the undoped cell with carriers in a uniform background in VASP (128 atoms): 3,928 s on 32 vCPUs (AMD EPYC).", "TASK bands of the doped cell in VASP (128 atoms): 3,750 s on 32 vCPUs (AMD EPYC).", "TASK bands of the undoped cell in VASP (128 atoms): 3,321 s on 32 vCPUs (AMD EPYC).", "TASK bands of the undoped cell with carriers in a uniform background in VASP (128 atoms): 4,847 s on 32 vCPUs (AMD EPYC).", "LAK bands of the doped cell in VASP (128 atoms): 2,687 s on 32 vCPUs (Intel Xeon).", "LAK bands of the undoped cell in VASP (128 atoms): 3,050 s on 32 vCPUs (Intel Xeon).", "LAK bands of the undoped cell with carriers in a uniform background in VASP (128 atoms): 3,366 s on 32 vCPUs (AMD EPYC).", "r²SCAN stress of the doped cell in VASP (128 atoms): 4,081 s on 32 vCPUs (Intel Xeon).", "r²SCAN stress of the undoped cell in VASP (128 atoms): 5,130 s on 32 vCPUs (AMD EPYC)."]}